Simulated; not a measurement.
{"formula": "NiRuZnAl", "space_group": "F-43m", "property": "optical response and colour of a metal", "method": {"name": "r²SCAN", "program": "dft", "known_error": "In our tests on 21 metals, its reflectance near 633 nm missed the measured one by 4 percentage points in the median, but by 19 to 28 in copper, TiN and AuAl₂, and in an earlier test by 38 in VN."}, "notes": ["The spectrum is that of independent particles, without local fields or spin–orbit coupling. The free electrons' damping isn't calculated, but taken as 0.1 eV. The transitions between bands are smeared by 0.1 eV, and their lifetimes, which would smooth peaks and dips, are left out.", "A reflectance is a flat surface's at normal incidence, and the colour is that of its mirror reflection in daylight. They and ε are means over polarisations. The film is free-standing and has that mean ε, and the sunlight is AM1.5G. The sphere is far smaller than the wavelength, and a value for a range is a mean over photon energy.", "The lowest plasmon is taken as the first energy at which ε₁ rises through zero with an ε₂ under 2, or under 5 if that zero is sharp. The strongest peak of energy loss can lie far higher. Over 8 eV ε₁ often grazes zero, so the plasmon can be many eV wide, and another zero could have counted. Its energy hasn't been tested against measurement."], "structure": {"cell": {"a": 5.848}, "sites": [["Ni", "4a", 0, 0, 0], ["Ru", "4b", 0.5, 0.5, 0.5], ["Zn", "4c", 0.25, 0.25, 0.25], ["Al", "4d", 0.75, 0.75, 0.75]], "relaxed_in": "r²SCAN", "starting_structure": "a calculated one from the Open Quantum Materials Database"}, "values": {"unscreened_plasma_energy_of_free_electrons_eV": 5.53, "lowest_plasmon_eV": 19.59, "interband_onset_eV": null, "reflectance_percent": {"450 nm": 50, "550 nm": 52, "633 nm": 52, "650 nm": 52}, "permittivity_at_633_nm": {"ε1": -0.12, "ε2": 18}, "interband_ε2": {"0.5 eV": 19, "0.75 eV": 20, "1 eV": 23, "1.25 eV": 24, "1.5 eV": 20, "2 eV": 17, "3 eV": 11, "5 eV": 4.3}, "plasmonic_quality_−ε1/ε2_at_633_nm": 0.01, "colour_CIELAB": {"L*": 77, "a*": 0, "b*": 2, "C*": 2}, "sunlight_absorbed_by_an_opaque_piece_percent": 42, "daylight_through_a_10_nm_film_percent": 27, "absorption_of_a_small_sphere_in_water_um2_per_um3": {"400 to 700 nm": 18, "700 to 1350 nm": 6.5}, "mean_interband_ε2_from_800_to_2500_nm": 22}, "ground_state": {"method": "r²SCAN", "program": "dft", "energy_above_hull_meV_per_atom": 62, "magnetic_order": "none"}, "notes_on_the_results": {"notes": ["The mean ε₁ first rises through zero at 4.13 eV, but with an ε₂ of 5.5 that is too damped to count as a plasmon. The lowest zero that is sharp, or has little loss, is the plasmon at 19.59 eV.", "Up to 8 eV, the mean ε₂ of the transitions between bands has local peaks of 25 at 1.2 eV and 10 at 5.8 eV. It is already over 1 at 0.3 eV, the lowest energy that is looked at, so no onset is given. A clear window, in which it stays under 1 just above the plasmon, is looked for only where the plasmon lies under 5 eV.", "Between 0.5 and 5 eV, a small sphere of it in water absorbs with its most prominent peak at 4.04 eV, where its cross-section for each volume is 58 μm² per μm³ and ε is −0.41 + 5.8i. The sphere's plasmon needs ε₁ near −3.5 and a small ε₂."]}, "run_times": {"this_property": ["r²SCAN single point with independent-particle optics (4 atoms, 11×11×11 k-mesh, 52 bands, k·p interpolation between the k-points): 21 s on 4 vCPUs (Intel Xeon)."]}}